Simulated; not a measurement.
{"formula": "NiRh4Al3", "space_group": "P4/mmm", "property": "magnetic moments under pressure", "method": {"name": "r²SCAN, from cells of slightly less and more volume with the shape and atoms relaxed, at 0 K", "program": "dft", "known_error": "In our tests of r²SCAN on three strongly magnetic metals, the net moment's fall with pressure was within 12% of the measured one in two of them, but three times too small in YFe₂, and in 29 crystals whose d ln m/d ln V was 1 or more, another meta-GGA found no magnetic order in half, and typically differed by a factor of two in the rest."}, "notes": ["The remaining notes are on the crystal's structure and ground state.", "r²SCAN can give a metal moments that are too large, or that the real one lacks, and can choose the wrong order."], "caution": "Some of these results are doubtful; see the notes after them.", "values": {"log_moment_slope_with_log_volume": null, "hydrostatic_bulk_modulus_GPa": null}, "structure": {"cell": {"a": 4.194, "c": 5.929}, "sites": [["Ni", "1a", 0, 0, 0], ["Rh", "4i", 0, 0.5, 0.2517], ["Al", "1b", 0, 0, 0.5], ["Al", "1c", 0.5, 0.5, 0], ["Al", "1d", 0.5, 0.5, 0.5]], "relaxed_in": "r²SCAN", "starting_structure": "a calculated one from the Alexandria database"}, "ground_state": {"method": "r²SCAN", "program": "dft", "energy_above_hull_meV_per_atom": 5, "magnetic_order": "ferromagnetic", "kind_of_order_is_decided_in_this_method": false}, "notes_on_the_results": {"notes": ["Under pressure the cell's shape doesn't follow smoothly, so the numbers that follow may be far off, and don't count as results. With 2% less and more volume (steps of 0.02 in ln V), and the shape and atoms relaxed, in the same magnetic order, the pressure changes by +4.74 and −4.30 GPa, which is a bulk modulus of 226 GPa. Each 1% of volume changes a by 0.33% and c by 0.34%. The integral of the spin density's size, which is 0.28 μB per atom, changes by −0.93% when squeezed and by +0.87% when stretched, so d ln m/d ln V is 0.45. The net moment changes by −0.007 and +0.006 μB per formula unit.", "Its elastic constants didn't settle whether the structure is mechanically stable, and these results are for it with its symmetry kept.", "The remaining notes are on the crystal's structure and ground state.", "The magnetic order is undecided, since an order that lay near or below parallel spins in rougher runs has no final run on this structure."]}, "run_times": {"this_property": ["r²SCAN relaxation in a fixed cell, 8 runs (16 atoms, 420 k-points, spin-polarised): from 41 s to 56 s (both of those: 3 steps) on 16 vCPUs (AMD EPYC), summing to 6.5 min."]}}